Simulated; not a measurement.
{"fragment": "SiH3SiH2", "formula": "Si2H5", "face": "CsCl-type RuSi(110)", "about": "Part of a network of reactions for the thermal atomic layer deposition of RuSi on itself. The slab was cut from the crystal at rev-vdW-DF2's lattice (a = 2.931 Å), and is 6.3 Å thick, with its lowest 50% of atoms held and Ru and Si outermost. In rev-vdW-DF2 it had the lowest surface energy of 8 endings of 5 low-index faces that aren't polar, each in its smallest cell, at chemical potentials midway between those of the film's equilibria with its two neighbouring solids. In rev-vdW-DF2's tests of this slab with Cl, CO and an adatom, a finer k-mesh than the energies' moved an energy of adsorption by up to 0.03 eV (1.5%), a wider cell (where the site was the same) by 0.02 eV (1.1%), and more held layers by 0.04 eV (2.2%), where the percentages are of those energies' mean size. The film is taken to be this form of the crystal, though it may grow in another, or be amorphous.", "method": "Plane-wave PAW DFT. rev-vdW-DF2 made the structures and vibrations, from starts that learned potentials proposed, and r²SCAN+rVV10, optB88-vdW and RPBE are single points on those structures. optB88-vdW is close kin to rev-vdW-DF2, so their agreement shows little, and RPBE has no dispersion, so it binds large fragments too weakly. A star marks what is adsorbed. Each fragment is alone in its cell on a clean face, where a film that grows is crowded and rough. Energies are electronic, with no zero-point energy unless they say so. The slab is Ru32Si32, with its lowest 32 atoms held, in a cell of 0.97 nm² by 22.5 Å, with a dipole correction. Its k-mesh is 2×2 shifted for structures and 3×3 for energies, which are extrapolated from a Gaussian smearing of 0.2 eV. Each energy had a search for lower electronic states. rev-vdW-DF2's also tested for a magnet, and the other methods have spin only where it found one. Free molecules and solids were relaxed in rev-vdW-DF2 too, in cells and meshes of their own, and each method has one cutoff for them and the slab. Atoms count as bonded within 1.22 times the sum of their covalent radii plus 0.1 Å, and hollows of different stacking aren't told apart. Wavenumbers are with the slab held still, so by the reduced mass the stretch of a bond to one of its atoms is too low, by up to about half where that atom is much the lighter.", "search": "The learned potential PET-MAD relaxed 40 starts, which were made by docking it at random sites. It then tried 16 changes to the lowest. Another learned potential relaxed 96 more starts. DFT relaxed 6 of the proposed structures.", "known_errors": ["Against 9 binding energies of H, O and small molecules on Ru, Rh and Ir, derived from measurements, the mean absolute error was 0.33 eV (29% of the mean size) in rev-vdW-DF2, 0.49 (43%) in r²SCAN+rVV10, 0.33 (29%) in optB88-vdW and 0.29 (25%) in RPBE. In rev-vdW-DF2, all of them were too strong. RPBE's error is mostly that of NH₃ and two alkanes, which it binds too weakly or not at all. In rev-vdW-DF2, 7 differences between them of over 0.2 eV (0.61 on average) were 25% off, and 100% had the right sign. So rev-vdW-DF2 missed our pass mark (0.2 eV and 25%, with differences under 50% off and 85% right in sign). Trends between faces are barely tested. No measured case had a halogen, a precursor or a large ligand, or was on Mo or a compound.", "A random 75 early fragments were searched again, about three times as hard and from another seed. In rev-vdW-DF2 that found a state over 0.1 eV lower (3% of a mean formation energy) in 6 of them, by at most 0.8 eV. The larger ones among them had had about 50 to 65 starts on PET-MAD, where later ones have 112."], "first_starts_that_became_something_else_on_PET-MAD": {"SiH2SiH2* + H*": 8, "SiH3SiH* + H*": 4, "SiHSiH* + 3 H*": 2, "SiH2SiH* + 2 H*": 1}, "formation_energy_eV": {"reaction": "2 SiH4(g) → SiH3SiH2* + 1.5 H2(g)", "rev-vdW-DF2": -2.38, "r²SCAN+rVV10": -2.55, "optB88-vdW": -2.12, "RPBE": -1.42, "range": "1.13 eV, 53% of their mean size (0.43 eV without RPBE)", "signs": "agree"}, "in_rev-vdW-DF2": {"bonded": "Si to 2 Ru and 2 Si; Si to 2 Ru; H to 1 Ru", "bonds_to_the_slab_Å": {"Si1–Ru(s)": [2.43, 2.49], "Si1–Si(s)": [2.93, 2.93], "Si4–Ru(s)": [2.41, 2.59], "H7–Ru(s)": [1.73]}, "own_bonds_Å": {"Si1–H2": 1.5, "Si1–H3": 1.5, "Si4–H5": 1.5, "Si4–H6": 1.5, "Si4–H7": 1.73}, "bader_charge_e": 0.41, "bader_charges_e": {"Si1": 1.55, "H2": -0.64, "H3": -0.64, "Si4": 1.86, "H5": -0.64, "H6": -0.64, "H7": -0.43}, "work_function_eV": {"clean": 5.14, "with_it": 5.13}, "d_band_centre_of_the_bonded_atoms_when_clean_eV": -1.33, "largest_move_of_a_slab_atom_Å": 0.2, "wavenumbers_cm-1": "96 102 169 217 305 318 359 479 512 520 584 633 661 931 952 1078 1583 2082 2088 2114 2121", "poses_and_their_eV_above_it_on_the_structures_mesh": [["Si to 2 Ru and 2 Si; Si to 2 Ru; H to 1 Ru", 0.0], ["Si to 2 Ru and 1 Si; Si to 2 Ru; H to 1 Ru", 0.0], ["Si to 2 Ru and 1 Si; H to 1 Ru (×2); Si to 2 Ru", 0.18], ["Si to 2 Ru and 1 Si (×2); H to 1 Ru (×4)", 0.63]], "structure_Å": "Si1 0.00 0.00 1.96; H2 -0.97 0.69 2.87; H3 0.98 -0.68 2.87; Si4 -1.70 -2.40 2.05; H5 -0.75 -3.14 2.94; H6 -2.71 -1.75 2.94; H7 -2.68 -3.79 1.71; Si(s) 1.68 -1.33 -0.04; Si(s) -1.81 1.14 -0.04; Ru(s) 0.75 1.06 -0.10; Ru(s) -0.92 -1.31 0.05; Ru(s) -2.61 -3.68 -0.01"}, "doubts": ["Some of these results are doubtful; see the notes after them."], "notes_on_the_results": {"doubts": ["It is 0.63 eV higher in rev-vdW-DF2 in the lowest pose found with no bond past the usual limit.", "In DFT 1 of its 6 starts didn't stay whole, and the lowest of those became SiH2SiH2* + H*, so this minimum may be a high and short-lived one, whose energy is no guide to how strongly the face binds it."]}, "run_times": ["a search for a fragment's poses with the learned potential PET-MAD (71 atoms): 102 s on 16 vCPUs (AMD EPYC).", "relaxations with a learned potential, and not DFT (71 atoms): 14 s on one shared H100.", "rev-vdW-DF2 relaxation of a slab, 7 runs (64 to 71 atoms): 21 to 70 s each on 16 vCPUs (AMD EPYC, Intel Xeon).", "rev-vdW-DF2 single point on a slab, with a search for lower electronic states, 3 runs (64 to 71 atoms): 13 to 135 s each on 16 vCPUs (AMD EPYC).", "r²SCAN+rVV10 single point on a slab, with a search for lower electronic states, 2 runs (64 to 71 atoms): 57 to 75 s each on 16 vCPUs (AMD EPYC).", "optB88-vdW single point on a slab, with a search for lower electronic states, 2 runs (64 to 71 atoms): 25 to 72 s each on 16 vCPUs (AMD EPYC, Intel Xeon).", "RPBE single point on a slab, with a search for lower electronic states, 2 runs (64 to 71 atoms): 15 to 24 s each on 16 vCPUs (AMD EPYC).", "rev-vdW-DF2 force constants of an adsorbate by finite differences in the DFT code, 2 runs (71 atoms): 209 to 722 s each on 16 vCPUs (Intel Xeon)."]}